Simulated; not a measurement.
{"formula": "Ce2Ir3Si5", "space_group": "Ibam", "property": "electric field gradients and quadrupole couplings", "method": {"name": "r²SCAN", "program": "dft", "known_error": "These runs use the DFT code's usual PAW data, as the ground state did."}, "notes": ["The gradients are for atoms at rest. Vzz is the tensor's principal value of largest size. A coupling is the size of eQVzz/h, for the isotope's tabulated quadrupole moment Q (Stone, IAEA, INDC(NDS)-0833, 2021). A site's number counts its element's sites in the structure's order.", "Spin–orbit coupling is left out, which can move the gradients at and beside Ce and Ir. In our tests it moved some heavy elements' by next to nothing, and Bi's in Bi₂Se₃ by over half.", "The gradients are those of the magnetic state, whose order, uneven filling of the orbitals or slight distortion can give a site a gradient or an asymmetry that the structure's symmetry forbids. Where it makes a site's atoms differ, the largest is given. An NQR line leaves out the hyperfine field of that order, which would split it.", "The remaining notes are on the crystal's structure and ground state.", "r²SCAN leaves the 4f electron of trivalent Ce at the Fermi level, which can make an insulator a metal. A partly filled 4f shell has several states in r²SCAN, and a calculation can end in one that is up to 0.1 eV per atom above the lowest.", "r²SCAN can give a metal moments that are too large, or that the real one lacks, and can choose the wrong order."], "caution": "Some of these results are doubtful; see the notes after them.", "values": {"sites": {"Ce": {"Vzz_1e21_V_per_m2": null}, "Ir1": {"Vzz_1e21_V_per_m2": -22.5, "asymmetry": 0.55, "Vzz_axis": "along a", "isotope": "191Ir", "quadrupole_coupling_size_MHz": 443, "highest_NQR_line_MHz": 232}, "Ir2": {"Vzz_1e21_V_per_m2": -7.14, "asymmetry": 0.15, "Vzz_axis": "at 38° to its shortest bond (to Si)", "isotope": "191Ir", "quadrupole_coupling_size_MHz": 141, "highest_NQR_line_MHz": 70.7}, "Si1": {"Vzz_1e21_V_per_m2": 2.12, "asymmetry": 0.48}, "Si2": {"Vzz_1e21_V_per_m2": -3.34, "asymmetry": 0.73}, "Si3": {"Vzz_1e21_V_per_m2": -3.31, "asymmetry": 0.5}}}, "structure": {"cell": {"a": 10.005, "b": 11.546, "c": 5.892}, "sites": [["Ce", "8j", 0.2304, 0.3698, 0], ["Ir", "4a", 0, 0, 0.25], ["Ir", "8j", 0.1146, 0.6391, 0], ["Si", "4b", 0.5, 0, 0.25], ["Si", "8g", 0, 0.2283, 0.25], ["Si", "8j", 0.1515, 0.1076, 0]], "relaxed_in": "r²SCAN", "starting_structure": "a calculated one from the Materials Project"}, "ground_state": {"method": "r²SCAN", "program": "dft", "energy_above_hull_meV_per_atom": 0, "magnetic_order": "antiferromagnetic"}, "notes_on_the_results": {"notes": ["In 10²¹ V/m², Vzz comes out as −6.56 (asymmetry 0.49) at Ce. That isn't given as a value, since the f shell may be partly filled, and this calculation can't be relied on for which of its orbitals are filled.", "By Löwdin's projections in the DFT code, Ir1's d orbitals hold 8.04 electrons, and dxy + dx²−y² − (dxz + dyz)/2 − dz² is −0.12, with z along the axis of Vzz; Ir2's d orbitals hold 8.06 electrons, and dxy + dx²−y² − (dxz + dyz)/2 − dz² is +0.02, with z along the axis of Vzz. These counts move charge from anions to cations, so they compare only between sites with like neighbours, and to about 0.03 electron. A positive imbalance makes Vzz more positive, but uneven p orbitals, which aren't counted, often outweigh it.", "The gradient at Ir1 and Ir2 is less sure than the known error says.", "At Si1, Si2 and Si3, a coarser mesh of k-points may change the gradient by up to a quarter, or by 0.04 × 10²¹ V/m² where it is small."]}, "run_times": {"this_property": ["r²SCAN single point with electric field gradients (20 atoms, 576 k-points, spin-polarised): 9.6 min on 16 vCPUs (Intel Xeon).", "r²SCAN single point with electric field gradients on a coarser k-mesh as a check (20 atoms, 288 k-points, spin-polarised): 3.1 min on 16 vCPUs (Intel Xeon).", "r²SCAN single point (20 atoms, 288 k-points, spin-polarised): 3.7 min on 16 vCPUs (AMD EPYC).", "Together these used 4.4 vCPU-hours."]}}